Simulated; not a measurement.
{"formula": "Ge3Br5F", "space_group": "Cm", "property": "electric field gradients and quadrupole couplings", "method": {"name": "r²SCAN+rVV10", "program": "dft", "known_error": "In our tests on 74 crystals, 83 quadrupole couplings of various elements lay typically 10% from the measured ones, and within 25% four times in five, though small ones can be far off."}, "notes": ["The gradients are for atoms at rest. Vzz is the tensor's principal value of largest size. A coupling is the size of eQVzz/h, for the isotope's tabulated quadrupole moment Q (Stone, IAEA, INDC(NDS)-0833, 2021). A site's number counts its element's sites in the structure's order.", "The remaining notes are on the crystal's structure and ground state.", "The gap of a halide in r²SCAN+rVV10 is typically 25 to 35% too narrow, by our tests."], "caution": "Some of these results are doubtful; see the notes after them.", "values": {"sites": {"Ge1": {"Vzz_1e21_V_per_m2": -13.7, "asymmetry": 0.88, "isotope": "73Ge", "quadrupole_coupling_size_MHz": 65.0, "highest_NQR_line_MHz": 10.1}, "Ge2": {"Vzz_1e21_V_per_m2": 10.2, "asymmetry": 0.81, "isotope": "73Ge", "quadrupole_coupling_size_MHz": 48.3, "highest_NQR_line_MHz": 7.6}, "Ge3": {"Vzz_1e21_V_per_m2": -9.2, "asymmetry": 0.21, "isotope": "73Ge", "quadrupole_coupling_size_MHz": 43.6, "highest_NQR_line_MHz": 7.24}, "Ge4": {"Vzz_1e21_V_per_m2": 10.0, "asymmetry": 0.79, "isotope": "73Ge", "quadrupole_coupling_size_MHz": 47.5, "highest_NQR_line_MHz": 7.51}, "Ge5": {"Vzz_1e21_V_per_m2": -8.16, "asymmetry": 0.2, "isotope": "73Ge", "quadrupole_coupling_size_MHz": 38.6, "highest_NQR_line_MHz": 6.42}, "Ge6": {"Vzz_1e21_V_per_m2": -5.77, "asymmetry": 0.15, "isotope": "73Ge", "quadrupole_coupling_size_MHz": 27.3, "highest_NQR_line_MHz": 4.55}, "Br1": {"Vzz_1e21_V_per_m2": 32.5, "asymmetry": 0.5, "Vzz_axis": "towards a neighbouring Ge", "isotope": "79Br", "quadrupole_coupling_size_MHz": 243, "highest_NQR_line_MHz": 126}, "Br2": {"Vzz_1e21_V_per_m2": 36.8, "asymmetry": 0.41, "Vzz_axis": "towards a neighbouring Ge", "isotope": "79Br", "quadrupole_coupling_size_MHz": 275, "highest_NQR_line_MHz": 141}, "Br3": {"Vzz_1e21_V_per_m2": -24.8, "asymmetry": 0.81, "Vzz_axis": "along b", "isotope": "79Br", "quadrupole_coupling_size_MHz": 185, "highest_NQR_line_MHz": 102}, "Br4": {"Vzz_1e21_V_per_m2": 23.2, "asymmetry": 0.9, "Vzz_axis": "towards a neighbouring Ge", "isotope": "79Br", "quadrupole_coupling_size_MHz": 173, "highest_NQR_line_MHz": 97.6}, "Br5": {"Vzz_1e21_V_per_m2": 28.9, "asymmetry": 0.66, "Vzz_axis": "towards a neighbouring Ge", "isotope": "79Br", "quadrupole_coupling_size_MHz": 216, "highest_NQR_line_MHz": 115}, "Br6": {"Vzz_1e21_V_per_m2": 29.2, "asymmetry": 0.57, "Vzz_axis": "at 13° to its shortest bond (to Ge)", "isotope": "79Br", "quadrupole_coupling_size_MHz": 218, "highest_NQR_line_MHz": 115}, "Br7": {"Vzz_1e21_V_per_m2": 29.1, "asymmetry": 0.58, "Vzz_axis": "at 13° to its shortest bond (to Ge)", "isotope": "79Br", "quadrupole_coupling_size_MHz": 217, "highest_NQR_line_MHz": 114}, "F1": {"Vzz_1e21_V_per_m2": 11.9, "asymmetry": 0.21}, "F2": {"Vzz_1e21_V_per_m2": 10.1, "asymmetry": 0.12}}}, "structure": {"cell": {"a": 12.19, "b": 9.145, "c": 10.044, "beta": 101.64}, "sites": [["Ge", "2a", 0, 0, 0], ["Ge", "2a", 0.0758, 0, 0.6266], ["Ge", "2a", 0.3199, 0, 0.4562], ["Ge", "2a", 0.4077, 0, 1.0062], ["Ge", "2a", 0.6938, 0, 0.7239], ["Ge", "2a", 0.7347, 0, 0.3184], ["Br", "2a", 0.2677, 0, 0.2038], ["Br", "2a", 0.5019, 0, 0.7729], ["Br", "2a", 0.5822, 0, 0.4576], ["Br", "2a", 0.7968, 0, 1.0104], ["Br", "4b", 0.032, 0.2993, 0.1132], ["Br", "4b", 0.2034, 0.1925, 0.7592], ["Br", "4b", 0.3502, 0.3052, 0.4637], ["F", "2a", 0.1639, 0, 0.4714], ["F", "2a", 0.9668, 0, 0.8149]], "relaxed_in": "r²SCAN+rVV10", "starting_structure": "a calculated one from the Alexandria database"}, "ground_state": {"method": "r²SCAN+rVV10", "program": "dft", "energy_above_hull_meV_per_atom": 72, "magnetic_order": "none"}, "notes_on_the_results": {"notes": ["By Löwdin's projections, Br1's p orbital along the axis of Vzz holds 1.53 electrons, and the two across it 1.88 each on average; Br2's p orbital along the axis of Vzz holds 1.50 electrons, and the two across it 1.88 each on average; Br6's p orbital along the axis of Vzz holds 1.55 electrons, and the two across it 1.87 each on average. These counts move charge from anions to cations, so they compare only between sites with like neighbours, and to about 0.03 electron. In our tests such counts followed large changes of a gradient, but not always those of about 10%.", "Where the asymmetry is near 1, Vzz's sign and axis say little.", "The remaining notes are on the crystal's structure and ground state.", "The crystal's relaxation moved far from the starting structure."]}, "run_times": {"this_property": ["r²SCAN+rVV10 single point with electric field gradients (18 atoms, 75 k-points): 31 s on 16 vCPUs (Intel Xeon).", "r²SCAN+rVV10 single point (18 atoms, 75 k-points): 38 s on 16 vCPUs (Intel Xeon).", "Together these used 18 vCPU-minutes."]}}